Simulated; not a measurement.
{"formula": "Co2Ni5Cu2", "space_group": "C2/m", "property": "magnetic ground state among collinear orders", "method": {"name": "r²SCAN", "program": "dft", "known_error": "On metals of V to Ni other than oxides and halides in our tests, it told rightly whether a magnet has a net moment or is an antiferromagnet in 82 of 96, made strong magnets' net moments 14% too large on average, and gave moments to 13 of 22 that have no magnetic order. Its competing phases and elements may have used any of our builds. Put on one zero, their energies agreed within 0.13 meV per atom in nine of ten, but about one magnetic run in fifty ended in another state."}, "notes": ["The moments are spins alone, and a site's is that within a sphere whose radius is about 0.4 of its atom's shortest bond.", "A label such as Ni1 counts that element's sites, in the structure's order.", "Moments that are too large can reverse the polarisation's sign, as they do in iron.", "r²SCAN puts the magnetic metals Cr, Fe and Co too low in energy beside many of their compounds, so one that has been made can seem unstable, most of all where that element is among its competing phases.", "In our tests r²SCAN made most magnetic metals' net moments too large, a few by over half. A weak moment can be several times too large, and even a large one may not be real."], "caution": "Some of these results are doubtful; see the notes after them.", "structure": {"cell": {"a": 7.9, "b": 3.474, "c": 7.476, "beta": 109.34}, "sites": [["Co", "4i", 0.3301, 0, 0.1078], ["Ni", "2a", 0, 0, 0], ["Ni", "4i", 0.0054, 0, 0.6696], ["Ni", "4i", 0.3393, 0, 0.7854], ["Cu", "4i", 0.3318, 0, 0.4446]], "relaxed_in": "r²SCAN", "starting_structure": "a calculated one from the Alexandria database"}, "values": {"magnetic_order": "ferromagnetic", "kind_of_order_is_decided_in_this_method": true, "net_moment_μB_per_formula_unit": 6.93, "magnetisation_T": 0.84, "site_moments_μB": {"Co": 2.02, "Ni1": 0.79, "Ni2": 0.59, "Ni3": 0.73}, "spin_polarisation_at_fermi_level_percent": -61, "list_of_orders": [{"order": "parallel spins", "energy_meV_per_magnetic_atom": 0}, {"order": "spins opposed in none of the Co–Co pairs at 2.42 Å, none of the Co–Ni3 pairs at 2.48 Å and all of the Ni3–Ni3 pairs at 4.39 Å", "energy_meV_per_magnetic_atom": 9.2}, {"order": "spins opposed in 1/4 of the Co–Co pairs at 2.42 Å, none of the Co–Ni3 pairs at 2.48 Å and all of the Ni3–Ni3 pairs at 4.39 Å (0.7 μB on only 2/3 of the Ni)", "energy_meV_per_magnetic_atom": 61}]}, "ground_state": {"method": "r²SCAN", "program": "dft", "energy_above_hull_meV_per_atom": 51}, "notes_on_the_results": {"notes": ["By their coarse meshes of k-points, the list's energies can be several meV off.", "The polarisation is averaged over about 0.1 eV, and is negative since it favours the minority spin.", "This is the lowest state found from 28 collinear starts. The list's distances and energies, per Co or Ni atom, are from rougher runs with fewer k-points, on the structure relaxed from parallel spins. With the two compared states relaxed and with the full k-points, the best other state lies 9.4 meV per Co or Ni atom higher. The list leaves out further states, from +77 up."]}}